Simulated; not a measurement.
{"formula": "La2Pd3Al4Si", "space_group": "P-4m2", "property": "optical response and colour of a metal", "method": {"name": "r²SCAN", "program": "dft", "known_error": "In our tests on 21 metals, its reflectance near 633 nm missed the measured one by 4 percentage points in the median, but by 19 to 28 in copper, TiN and AuAl₂, and in an earlier test by 38 in VN."}, "notes": ["The spectrum is that of independent particles, without local fields or spin–orbit coupling. The free electrons' damping isn't calculated, but taken as 0.1 eV. The transitions between bands are smeared by 0.1 eV, and their lifetimes, which would smooth peaks and dips, are left out.", "A reflectance is a flat surface's at normal incidence, and the colour is that of its mirror reflection in daylight. They and ε are means over polarisations. The film is free-standing and has that mean ε, and the sunlight is AM1.5G. The sphere is far smaller than the wavelength, and a value for a range is a mean over photon energy.", "r²SCAN misplaces the f levels of La, so the transitions from or to them are unreliable.", "The lowest plasmon is taken as the first energy at which ε₁ rises through zero with an ε₂ under 2, or under 5 if that zero is sharp. The strongest peak of energy loss can lie far higher. Over 8 eV ε₁ often grazes zero, so the plasmon can be many eV wide, and another zero could have counted. Its energy hasn't been tested against measurement."], "values": {"unscreened_plasma_energy_of_free_electrons_eV": 3.96, "least_unscreened_plasma_energy_over_polarisations_eV": 2.17, "polarisation_of_plasmon_and_onset": "across c", "lowest_plasmon_eV": 13.32, "interband_onset_eV": null, "reflectance_percent": {"450 nm": 53, "550 nm": 57, "633 nm": 56, "650 nm": 55}, "permittivity_at_633_nm": {"ε1": -3.0, "ε2": 19}, "interband_ε2": {"0.5 eV": 86, "0.75 eV": 54, "1 eV": 31, "1.25 eV": 21, "1.5 eV": 20, "2 eV": 19, "3 eV": 8.0, "5 eV": 7.7}, "plasmonic_quality_−ε1/ε2_at_633_nm": 0.16, "colour_CIELAB": {"L*": 80, "a*": -1, "b*": 4, "C*": 4}, "sunlight_absorbed_by_an_opaque_piece_percent": 39, "daylight_through_a_10_nm_film_percent": 26, "width_of_hyperbolic_range_eV": 0.0, "absorption_of_a_small_sphere_in_water_um2_per_um3": {"400 to 700 nm": 21, "700 to 1350 nm": 6.1}, "mean_interband_ε2_from_800_to_2500_nm": 38}, "structure": {"cell": {"a": 4.359, "c": 10.337}, "sites": [["La", "2g", 0, 0.5, 0.2467], ["Pd", "1a", 0, 0, 0], ["Pd", "2g", 0, 0.5, 0.6269], ["Al", "1c", 0.5, 0.5, 0.5], ["Al", "1d", 0, 0, 0.5], ["Al", "2g", 0, 0.5, 0.8673], ["Si", "1b", 0.5, 0.5, 0]], "relaxed_in": "r²SCAN", "starting_structure": "a calculated one from the Alexandria database"}, "ground_state": {"method": "r²SCAN", "program": "dft", "energy_above_hull_meV_per_atom": 91, "magnetic_order": "none"}, "notes_on_the_results": {"notes": ["The free electrons' plasma energy is 3.96 eV (4.6 across c and 2.2 along c). The plasmon is given for light polarised across c, where the crystal conducts best. That polarisation's ε₁ first rises through zero at 3.29 eV, but with an ε₂ of 7.9 that is too damped to count as a plasmon. The lowest zero that is sharp, or has little loss, is the plasmon at 13.32 eV.", "For light polarised across c, the ε₂ of the transitions between bands is already over 1 at 0.3 eV, the lowest energy that is looked at, so no onset is given. A clear window, in which it stays under 1 just above the plasmon, is looked for only where the plasmon lies under 5 eV.", "At 633 nm, depending on the polarisation, it reflects 54% across c and 60% along c, a contrast of 6 points.", "The absorption of a small sphere of it in water has no strong, clear peak between 0.5 and 5 eV, but rises to 62 μm² per μm³ by 5 eV. The sphere's plasmon needs ε₁ near −3.5 and a small ε₂.", "From 3.62 eV to 4.43 eV, ε₁ is negative for one polarisation and positive for another, and that is the widest of several such stretches. But to count as hyperbolic it has to be larger in size than ε₂ in both, and no such range is 0.05 eV wide. Within that stretch it comes nearest at 4.11 eV, where ε is −1.0 + 8.4i across c and 1.1 + 9.2i along c."]}, "run_times": {"this_property": ["r²SCAN single point with independent-particle optics (10 atoms, 294 k-points, 147-point k-mesh for the optics, 145 bands, k·p interpolation between the k-points): 75 s on 4 vCPUs (Intel Xeon)."]}}